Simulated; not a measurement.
{"formula": "Ca12MgPd5", "space_group": "Immm", "property": "Bader charges", "method": {"name": "r²SCAN, with Bader's analysis of the density", "program": "our DFT code", "known_error": "In our tests on over 100 crystals, our DFT code's and VASP's mean charges of an element differed by 0.01 e in the median, and by about 0.3 e at most, in perchlorates, where our DFT code's match a calculation with all the electrons."}, "notes": ["Sites are numbered by element in the order of the structure's list, and are given only where an element's atoms differ by 0.05 e or more.", "A Bader charge is not an oxidation state: in a salt it's usually smaller, and in an alloy it also counts how the atoms share the space.", "Our own script averages the atoms' charges, and gives any maximum of the density on a bond between two like atoms of a non-metal or metalloid to those atoms.", "Electrons between the atoms, as in an electride, count as an atom's unless the density has a maximum there."], "structure": {"cell": {"a": 9.674, "b": 9.998, "c": 11.011}, "sites": [["Ca", "8l", 0, 0.1876, 0.2708], ["Ca", "8m", 0.3209, 0, 0.1623], ["Ca", "8n", 0.2153, 0.3268, 0], ["Mg", "2a", 0, 0, 0], ["Pd", "2c", 0.5, 0.5, 0], ["Pd", "4h", 0, 0.3194, 0.5], ["Pd", "4j", 0.5, 0, 0.3731]], "relaxed_in": "r²SCAN", "starting_structure": "a calculated one from the Alexandria database"}, "values": {"mean_charges_e": {"Ca": 1.16, "Mg": -2.9, "Pd": -2.2}, "charges_of_unlike_sites_e": {"Ca1": 1.06, "Ca2": 1.16, "Ca3": 1.25, "Pd1": -1.98, "Pd2": -2.28, "Pd3": -2.22}, "mean_basin_volumes_Å3": {"Ca": 19.3, "Mg": 77.0, "Pd": 44.7}}, "ground_state": {"method": "r²SCAN", "program": "our DFT code", "energy_above_hull_meV_per_atom": 48, "magnetic_order": "none"}, "run_times": {"this_property": ["Our DFT code, r²SCAN single point with Bader charges (18 atoms, 192 k-points): 27 s on 16 vCPUs (Intel Xeon)."]}}